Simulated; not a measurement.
{"formula": "Y8C3OS4", "space_group": "R-3m", "property": "orbital make-up of the electronic states", "method": {"name": "r²SCAN, with Löwdin's projections of the states", "program": "our DFT code", "known_error": "In our tests on 61 crystals, our DFT code and VASP agreed within 0.05 eV on a centre and 1 point on a share nine times in ten, but another choice of orbitals often changes a share by 10 to 60% of itself, and typically moves a centre by 0.1 eV, or by 0.3 for an early metal's d and 0.7 for a metal's p."}, "notes": ["Our DFT code projects the states on free atoms' orbitals, made orthogonal by Löwdin's method, and our own script averages over energy, so counts and shares are approximate.", "A shell's centre is the mean energy of the middle 80% of its filled states, over all its element's atoms, and its marks are the means around their 10% and 90% points. Its count includes its share of the bonds, so a formally empty shell has one too.", "What a shell has below the lowest energy that is counted, as in the 2s bands of N, O and F, is left out, so its count can be short.", "Energies are from the Fermi level, and states are counted down to −12 eV. A shell may have gaps between its marks, so its centre is a mean and needn't be a level. Weight in a distant band can pull a mark far out, and the centre too.", "Densities of states are of both spins, and are converged to about 5%, except beside narrow peaks and in dips. Those at the Fermi level are averaged over about 0.1 eV, so beside a steep edge they take in its tail.", "The rest of the states lies in shells that aren't named, such as most elements' outer s, or in no orbital, as between the atoms. Most metals' empty p shells aren't projected on, so their neighbours' counts and shares take in part of that weight.", "The d shell of Y is wide enough to take in part of the neighbours' states, so its weight in the filled states and at the Fermi level can be too high."], "structure": {"cell": {"a": 7.378, "c": 18.87}, "sites": [["Y", "6c", 0, 0, 0.2383], ["Y", "18h", 0.1635, 0.8365, 0.0956], ["C", "9d", 0.5, 0, 0.5], ["O", "3b", 0, 0, 0.5], ["S", "3a", 0, 0, 0], ["S", "9e", 0.5, 0, 0]], "relaxed_in": "r²SCAN", "starting_structure": "a calculated one from the Alexandria database"}, "values": {"filled_shells": {"Y 4d": {"electrons_per_atom": 1.8, "centre_eV": -3.42, "lower_mark_eV": -7.6, "upper_mark_eV": -1.0}, "C 2p": {"electrons_per_atom": 3.4, "centre_eV": -2.18, "lower_mark_eV": -2.9, "upper_mark_eV": -1.7}, "O 2p": {"electrons_per_atom": 5.0, "centre_eV": -5.61, "lower_mark_eV": -6.2, "upper_mark_eV": -4.8}, "S 3p": {"electrons_per_atom": 4.7, "centre_eV": -4.83, "lower_mark_eV": -5.9, "upper_mark_eV": -3.5}}, "states_at_the_fermi_level_per_eV_per_atom": 0.21, "mean_states_per_eV_per_atom_in_ranges_from_the_fermi_level": {"−1.5 to 0 eV": 0.095, "−0.3 to 0 eV": 0.18, "0 to 0.3 eV": 0.28, "0 to 1.5 eV": 0.3}, "shares_at_the_fermi_level_percent": {"Y 4d": 83, "C 2p": 6, "S 3p": 6, "O 2p": 1, "the rest": 4}, "states_at_the_fermi_level_per_eV_per_atom_of_its_element": {"Y 4d": 0.34, "C 2p": 0.069, "O 2p": 0.031, "S 3p": 0.046}}, "ground_state": {"method": "r²SCAN", "program": "our DFT code", "energy_above_hull_meV_per_atom": 11, "magnetic_order": "none"}, "notes_on_the_results": {"notes": ["Within 1.5 eV of the Fermi level the density of states, per eV and atom and averaged over about 0.1 eV, is highest (0.41) at the upper end of that range. Within 1.5 eV of the Fermi level it is lowest (0.012) at −1.20 eV."]}, "run_times": {"this_property": ["Our DFT code, r²SCAN single point with density of states (16 atoms, 6×6×6 k-mesh, 11×11×11 k-mesh for the density of states): 22 s on 16 vCPUs (AMD EPYC)."]}}